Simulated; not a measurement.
{"step": "Al(CH3)3* → Al(CH3)2* + CH3*", "covered_by": "Al*, 14 in the cell, or 13.8 a nm²", "face": "Ru(0001)", "about": "Part of a network of reactions for the thermal atomic layer deposition of Ru on itself. The slab was cut from the crystal at rev-vdW-DF2's lattice (a = 2.711, c = 4.276 Å), and is 6.4 Å thick, with its lowest 50% of atoms held. In rev-vdW-DF2's tests of this slab with Cl, CO and an adatom, a finer k-mesh than the energies' moved an energy of adsorption by up to 0.01 eV (0.5%), a wider cell (where the site was the same) by 0.01 eV (0.6%), and more held layers by 0.07 eV (3.3%), where the percentages are of those energies' mean size.", "method": "Plane-wave PAW DFT in our DFT code. rev-vdW-DF2 made the structures and vibrations, from starts that learned potentials proposed, and r²SCAN+rVV10, optB88-vdW and RPBE are single points on those structures. optB88-vdW is close kin to rev-vdW-DF2, so their agreement shows little. RPBE has no dispersion, so it binds large fragments too weakly, to the slab and to each other. A star marks what is adsorbed. Energies are electronic, with no zero-point energy unless they say so. PET-MAD ran with D3 dispersion. The slab is Ru64, with its lowest 32 atoms held, in a cell of 1.02 nm² by 25 Å, with a dipole correction. Its k-mesh is 2×2 shifted for structures and 3×3 shifted for energies, which are extrapolated from a Gaussian smearing of 0.2 eV. Each energy had a search for lower electronic states. rev-vdW-DF2's also tested for a magnet, and the other methods have spin only where it found one. In a bond or a structure the slab's atoms are marked (s) and the layer's (l), and z is from the slab's highest atom under the layer alone. Atoms count as bonded within 1.22 times the sum of their covalent radii plus 0.1 Å, and hollows of different stacking aren't told apart. Wavenumbers are with the slab held still, so by the reduced mass the stretch of a bond to one of its atoms is too low, by up to about half where that atom is much the lighter. The layer is held still too, so the stretch of a heavy atom's bond to one of its light atoms can be several times too low. The layer serves as the surface. Its atoms stay near their places in the lowest arrangement found in which all touch the slab, and none of the slab's moves by over about 1.8 Å. Each energy is taken against that layer alone. Whatever the equation names is added to the whole layer. Whether such a layer would form, or last at a process's temperature, isn't tested here. Each reactant and product is at its lowest found, in a cell of its own with the whole layer.", "the_layer_alone_in_rev-vdW-DF2": {"copies_by_their_bonds": {"Al to 3 Ru": 14}, "contacts_of_bonding_length_between_copies": {"Al–Al": 36}}, "search": "The learned potential PET-MAD began 18 scans and 40 guesses with the bonds half made, and refined the lowest. DFT tried 3 of its lowest paths, and a lower one may exist. Moves between sites are taken to be faster than the step.", "known_errors": ["Against 15 barriers of small molecules on Ru, Rh, Ir and NiAl, derived from measurements (three are those of functionals that match molecular beams, one of them RPBE), the mean absolute error was 0.41 eV (46% of the mean size) in rev-vdW-DF2, 0.50 (55%) in r²SCAN+rVV10, 0.35 (39%) in optB88-vdW and 0.16 (18%) in RPBE. On average rev-vdW-DF2 put the 7 from the gas 0.56 eV (77%) too low, the 5 splittings on the surface 0.29 eV (31%) too low and the 3 recombinations 0.28 eV (22%) too high. In rev-vdW-DF2, 29 differences between them of over 0.2 eV (0.87 on average) were 58% off, and 86% had the right sign. So rev-vdW-DF2 missed our pass mark (0.2 eV and 25%, with differences under 50% off and 85% right in sign). RPBE met it. Trends between faces are barely tested. No measured case had a halogen, a precursor or a large ligand, or was on Mo or a silicide.", "In all 26 whole reactions that were checked against tabulated enthalpies (of metal halides, carbonyls and RuO₄), all four methods put the way from the gaseous precursor to the film too far uphill, by a mean 1.6 to 1.9 eV a molecule (47% to 57% of the mean size). Their spread doesn't show this error, and how it's shared among the steps is unknown.", "That check is of clean faces. Among spectators only two values were checked, water's binding among O on Ru and CO's barrier to burning among O on Rh (with 0.44 of a layer, against the measured 0.5), and the mean absolute error was 0.18 eV (20% of the mean size) in rev-vdW-DF2, 0.33 (37%) in r²SCAN+rVV10, 0.18 (21%) in optB88-vdW and 0.27 (30%) in RPBE. These are too few for a pass.", "A lower arrangement may exist. A fragment that is no step's reactant has seldom had such a start.", "Of 161 random states and tops on covered faces, a search twice as long from another seed found one lower by over 0.1 eV for 29 (18%), by 1.12 eV at most, and only a higher one for 25. It found one for 1 of the 2 that had none.", "In 14 random cases with no spin in the narrower cells, VASP's r²SCAN+rVV10 gave the saddles' heights over their two ends within 0.008 eV of this program's on average (1.0% of their mean size), and 0.04 eV at worst."], "outcome": "The top is a saddle that was converged on DFT's forces, with a negative curvature along its mode. DFT relaxations from its two sides gave the structures before and after it. Those could stop at 0.05 eV/Å, so either may be a shelf and no true minimum.", "top_above_the_reactants_eV": {"covered": {"r²SCAN+rVV10": -0.1, "optB88-vdW": 0.17, "RPBE": 0.13}}, "top_above_the_free_molecule_eV": {"covered": {"r²SCAN+rVV10": -0.71, "optB88-vdW": -0.47, "RPBE": 0.3, "signs": "differ, but only by RPBE's"}}, "rates": {"about": "By transition-state theory, at kT/h over the highest in free energy of the top and the two sides, with no tunnelling, diffusion or count of equivalent paths. Where two fragments meet, a constant is per site, and is to be multiplied by both coverages. The adsorbate's atoms vibrate harmonically on a rigid slab, with imaginary modes and those under 50 cm⁻¹ raised to that, which understates the entropy of what is loosely bound. They leave out the layer's own vibrations and the entropy of its arrangements. The products apart have no energy here, so no rise to them is counted.", "°C": [200, 300, 400], "forward": {"rev-vdW-DF2_zero_point_change_to_the_top_eV": -0.01, "rev-vdW-DF2_prefactor_over_the_top_at_300_°C_per_s": "8.4e+12", "log10_rate_constant_per_s": {"rev-vdW-DF2": [11.8, 12.1, 12.2], "r²SCAN+rVV10": [13.0, 13.1, 13.1], "optB88-vdW": [11.2, 11.5, 11.8], "RPBE": [11.7, 11.9, 12.1], "range": [1.8, 1.6, 1.3], "range_without_RPBE": [1.8, 1.6, 1.3]}}, "from_the_gas": {"about": "Of an ideal gas that is trapped at every collision, and then either leaves or takes this step, on 15 sites a nm².", "collisions_per_site_and_s_at_10_Pa": [9500.0, 8600.0, 8000.0], "log10_chance_per_collision": {"rev-vdW-DF2": [-0.2, -0.6, -0.9], "r²SCAN+rVV10": [0.0, 0.0, -0.1], "optB88-vdW": [-0.1, -0.5, -0.8], "RPBE": [-7.8, -7.1, -6.5], "range": [7.8, 7.1, 6.4], "range_without_RPBE": [0.2, 0.6, 0.8]}}}, "in_rev-vdW-DF2": {"apart": {"Al(CH3)3*": "Al to 2 Al"}, "along_the_path": {"before": {"eV_against_the_top_on_the_structures_mesh": -0.06, "parting_Al1–C2_Å": 2.39, "bonded": "Al to 3 Al; C to 1 Al"}, "top": {"eV_against_the_top_on_the_structures_mesh": 0.0, "parting_Al1–C2_Å": 3.21, "bonded": "Al to 2 Al; C to 1 Al"}, "after": {"eV_against_the_top_on_the_structures_mesh": -0.16, "parting_Al1–C2_Å": 4.61, "bonded": "Al to 2 Al; C to 1 Al"}}, "at_the_top": {"bonds_to_the_slab_Å": {"Al1–Al(l)": [2.79, 2.82], "C2–Al(l)": [2.01]}, "own_bonds_Å": {"Al1–C6": 1.98, "Al1–C10": 1.98}, "bader_charge_e": -0.72, "bader_charges_e": {"Al1": 1.45, "C2": -0.71, "C6": -0.72, "C10": -0.72}, "work_function_eV": {"the_layer_alone": 4.55, "with_it": 4.29}, "wavenumbers_cm-1": "31i 14i 33 47 76 92 98 126 133 143 152 213 451 544 571 603 607 611 636 659 706 1158 1164 1176 1363 1384 1385 1391 1392 1399 2895 2924 2926 2957 2980 3001 3002 3003 3006", "structure_Å": "Al1 0.00 0.00 4.54; C2 -2.74 -1.57 3.92; H3 -2.91 -2.66 3.99; H4 -3.70 -1.06 4.08; H5 -2.10 -1.31 4.79; C6 0.92 -1.40 5.60; H7 0.51 -2.40 5.39; H8 0.81 -1.19 6.67; H9 2.00 -1.44 5.36; C10 -0.95 1.41 5.56; H11 -2.01 1.48 5.27; H12 -0.89 1.19 6.64; H13 -0.51 2.40 5.38; Al(l) 0.87 -1.00 2.08; Al(l) -0.45 1.32 2.08; Al(l) -2.08 -1.17 2.06"}}, "notes": ["On the clean face's lowest proposed path DFT found no saddle, as it only falls towards the products, so there is no top to compare.", "Al(CH3)3* is bound differently on the clean face (Al to 3 Ru; C to 1 Ru (×3)), so the two faces' values are of unlike states.", "Al(CH3)3* is taken as it lands from the gas, with no full bond from its Al to the slab. A form with one may be much lower, and may be the one in which it lands on another face.", "Where a top lies below the reactants or the products, the barrier is only the rise to the higher of those.", "In RPBE the reactant lies above the free molecule at this structure, so barriers and rates from that state mean little there."], "doubts": ["Some of these results are doubtful; see the notes after them."], "notes_on_the_results": {"doubts": ["In rev-vdW-DF2 2 of 5 starts of Al(CH3)3* didn't stay as they were. The lowest of those became Al(CH3)2* + CH3*, 0.46 eV below the given state, which may be short-lived.", "In rev-vdW-DF2 2 of 5 starts of Al(CH3)3* on the clean face didn't stay as they were. The lowest of those became Al(CH3)* + 2 CH3*, 0.56 eV below the given state, which may be short-lived.", "The top moves an atom of the slab or the layer by 1.25 Å, so it doesn't simply lie on the face as that was cut."]}, "run_times": ["a search for a fragment's layers with the learned potential PET-MAD (84 atoms): 786 s on 16 vCPUs (AMD EPYC).", "anneals by molecular dynamics, and relaxations with a learned potential, and not DFT (78 atoms): 122 s on one shared H100.", "relaxations with a learned potential, and not DFT (78 atoms): 1 s on one shared H100.", "rev-vdW-DF2 relaxation of a slab in our DFT code, 4 runs (78 atoms): 26 to 76 s each on 16 vCPUs (AMD EPYC).", "rev-vdW-DF2 single point on a slab in our DFT code, with a search for lower electronic states, 4 runs (78 to 91 atoms): 35 to 893 s each on 16 vCPUs (AMD EPYC, Intel Xeon).", "a search for a fragment's poses with the learned potential PET-MAD (91 atoms): 1,864 s on 16 vCPUs (Intel Xeon).", "a search for a step's saddles with the learned potential PET-MAD (91 atoms): 1,370 s on 16 vCPUs (AMD EPYC).", "rev-vdW-DF2 search for a saddle and its ends in our DFT code, with the learned potential PET-MAD choosing the steps (91 atoms): 880 s on 16 vCPUs (AMD EPYC).", "r²SCAN+rVV10 single point on a slab in our DFT code, with a search for lower electronic states, 2 runs (78 to 91 atoms): 156 to 201 s each on 16 vCPUs (AMD EPYC, Intel Xeon).", "optB88-vdW single point on a slab in our DFT code, with a search for lower electronic states, 2 runs (78 to 91 atoms): 68 to 203 s each on 16 vCPUs (AMD EPYC, Intel Xeon).", "RPBE single point on a slab in our DFT code, with a search for lower electronic states, 2 runs (78 to 91 atoms): 42 to 59 s each on 16 vCPUs (AMD EPYC, Intel Xeon).", "rev-vdW-DF2 force constants of an adsorbate by finite differences in our DFT code, 3 runs (91 atoms): 312 to 1,187 s each on 16 vCPUs (AMD EPYC, Intel Xeon)."]}